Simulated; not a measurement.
{"formula": "Ca2PdCu", "space_group": "P2_1/m", "property": "electric field gradients and quadrupole couplings", "method": {"name": "r²SCAN", "program": "our DFT code", "known_error": "In our tests on 74 crystals, 83 quadrupole couplings of various elements lay typically 10% from the measured ones, and within 25% four times in five, though small ones can be far off."}, "notes": ["The gradients are for atoms at rest. Vzz is the tensor's principal value of largest size. A coupling is the size of eQVzz/h, for the isotope's tabulated quadrupole moment Q (Stone, IAEA, INDC(NDS)-0833, 2021). A site's number counts its element's sites in the structure's order.", "The gradient at Pd is what is left of large parts that cancel. In our repeats of gradients over 0.3 × 10²¹ V/m² that passed our other checks, our DFT code's and VASP's sizes differed by over a quarter at 3 of 36 sites of Pd and 12 of 55 of Pt."], "caution": "Some of these results are doubtful; see the notes after them.", "values": {"sites": {"Ca1": {"Vzz_1e21_V_per_m2": -0.76, "asymmetry": 0.84, "isotope": "43Ca", "quadrupole_coupling_size_MHz": 0.745, "highest_NQR_line_MHz": 0.148}, "Ca2": {"Vzz_1e21_V_per_m2": -0.97, "asymmetry": 0.23, "isotope": "43Ca", "quadrupole_coupling_size_MHz": 0.958, "highest_NQR_line_MHz": 0.204}, "Pd": {"Vzz_1e21_V_per_m2": 4.5, "asymmetry": 0.41, "isotope": "105Pd", "quadrupole_coupling_size_MHz": 71.8, "highest_NQR_line_MHz": 20.9}, "Cu": {"Vzz_1e21_V_per_m2": 3.76, "asymmetry": 0.84, "Vzz_axis": "along c", "isotope": "63Cu", "quadrupole_coupling_size_MHz": 20.0, "highest_NQR_line_MHz": 11.1}}}, "structure": {"cell": {"a": 5.776, "b": 4.26, "c": 8.164, "beta": 110.72}, "sites": [["Ca", "2e", 0.2151, 0.25, 0.4311], ["Ca", "2e", 0.2205, 0.25, 0.9279], ["Pd", "2e", 0.6291, 0.25, 0.2822], ["Cu", "2e", 0.633, 0.25, 0.783]], "relaxed_in": "r²SCAN", "starting_structure": "a calculated one from the Open Quantum Materials Database"}, "ground_state": {"method": "r²SCAN", "program": "our DFT code", "energy_above_hull_meV_per_atom": 8, "magnetic_order": "none"}, "notes_on_the_results": {"notes": ["By Löwdin's projections, Cu's d orbitals hold 9.79 electrons, and dxy + dx²−y² − (dxz + dyz)/2 − dz² is −0.01, with z along the axis of Vzz. These counts move charge from anions to cations, so they compare only between sites with like neighbours, and to about 0.03 electron. A positive imbalance makes Vzz more positive, but uneven p orbitals, which aren't counted, often outweigh it.", "At Ca1, Ca2 and Pd, a coarser mesh of k-points may change the gradient by up to a quarter, or by 0.04 × 10²¹ V/m² where it is small.", "Where the asymmetry is near 1, Vzz's sign and axis say little."]}, "run_times": {"this_property": ["Our DFT code, r²SCAN single point with electric field gradients, 2 runs (8 atoms): 18 s (972 k-points) and 34 s (2,156 k-points) on 16 vCPUs (AMD EPYC).", "Our DFT code, r²SCAN single point (8 atoms, 480 k-points): 15 s on 16 vCPUs (AMD EPYC).", "Together these used 18 vCPU-minutes."]}}